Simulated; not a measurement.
{"material": "amorphous SiO₂/largely crystalline HfO₂ with an oxide layer of 50% Ho and 50% Tl", "family": "dipole layers between amorphous silica and largely crystalline hafnia", "design": {"dopant": "Ho", "codopant": "Tl", "share": 50}, "added_cations_1e14_per_cm2": {"Ho": 3.63, "Tl": 3.63}, "method": "Learned potentials made this structure. NEP89 quenched the two films, and PET-MAD relaxed them, and then, with every mass set to 25 u, melted the middle of the stack at 5000 K, held it at 3200 K for 4.5 ps, cooled it to 1400 K in 9 ps and then to 100 K, and relaxed it. r²SCAN in our DFT code at 500 eV (PAW, Γ point, dipole correction) then relaxed it for up to 12 steps, towards 0.12 eV/Å. Atoms tagged 0 stayed where the potentials put them, and those tagged 2 moved as one body. The undoped stacks' and crystalline oxides' values were calculated beforehand in our DFT code, with the same PAW files. A threshold shift is the vacuum step of a blank, which is the same stack with a layer of HfO₂, less this stack's. The learned potential is poor for open 4f shells, so it melted Y in place of Ho, and only the DFT relaxation tells the two apart. There Ho is trivalent, with its 4f electrons held in the core, so their levels are left out of the gap.", "check_against_measurements": "This method missed its check: for six elements, differences between mean shifts were 0.32 V off, where 0.25 was allowed and predicting no change gives 0.44. That supports a large change's direction, and not its size. The other quantities are unchecked. No measured shift was compared for Ho. No measured shift was compared for Tl.", "limits": "There is no silicon channel, gate metal or fixed charge, and the layer was put at the interface by hand. The potentials have no explicit long-range electrostatics. PET-MAD's energies favour large dipoles more than r²SCAN's do, so it probably exaggerates differences between layers. The slab's free faces can set its gap. The melt's height is fixed by an assumed volume for each oxide, which the added thickness mostly repeats.", "note": "This is one small glass. Its step scatters from glass to glass by 0.6 to 1.2 V, depending on the layer, so only the mean of many is a prediction. A state's shares are as our DFT code divides it among the atoms, and another division would give other shares.", "caution": "Some of these results are doubtful; see the notes after them.", "zero_of_the_shifts": "The blank only adds HfO₂ to HfO₂, which should shift nothing, yet its vacuum step lies 0.26 ± 0.05 V from that of the stack with no layer, for an unknown cause. So the zero of these shifts is unsure by about that much, and those from the blank were mostly more negative than the measured ones.", "threshold_shift_of_all_cells_V": {"mean": -0.807, "standard_error": 0.076, "cells": 126, "mean_from_the_stack_with_no_layer": -0.536}, "r2SCAN": {"vacuum_step_hafnia_less_silica_eV": -0.816, "slab_gap_eV": 3.796, "highest_filled_state_shares": {"O": 0.6, "Si": 0.02, "Hf": 0.02, "Tl": 0.36, "Ho": 0.01}, "lowest_empty_state_shares": {"O": 0.4, "Si": 0.0, "Hf": 0.6, "Tl": 0.0, "Ho": 0.0}, "threshold_shift_V": -0.1, "largest_force_left_eV_per_angstrom": 0.107, "dopants": {"Ho": {"effective_coordination_number": 5.36, "oxygen_bond_angstrom": 2.249, "share_of_its_oxygens_on_Si": 0.23, "share_of_its_oxygens_on_Hf": 0.77}, "Tl": {"effective_coordination_number": 3.73, "oxygen_bond_angstrom": 2.686, "share_of_its_oxygens_on_Si": 0.69, "share_of_its_oxygens_on_Hf": 0.5}}, "Si_O_Si_bridges": 43, "oxygens_on_one_Si": 10, "O_O_bonds": 0}, "structure_from_the_learned_potentials": {"cell_angstrom": [10.5, 10.5, 29.0], "elements": "O O O O O O O O O O Si O O Si O Si O Si Si Si O O Si O Si Si O O O O O O O O O Si Si Si Si O O O O Si Si Si Si O O O O O O Si O Si Si Si O Si Si O O O Si O O O O O O O O O Hf O O Hf O O O O Hf Hf O Hf Hf O O O O O O O Hf Hf Hf O O O Hf O O O O Hf O O O O O Hf Hf O O O O Hf O O O Hf Hf O O Hf Hf O O O Hf O Hf O O Hf Hf O Hf O Hf O O O Tl O O O Tl O Ho O Ho O O O Tl Ho Tl Ho", "tags": "1111110101100110011011001100011111101000000011001010110101000101010000002122121222221111211211111221122111122212122222112121221122222111112122111111111111111111", "positions_angstrom": [[1.403, 6.63, 11.566], [2.994, 8.507, 15.503], [9.48, 10.056, 10.802], [1.431, 0.369, 9.833], [10.146, 4.424, 10.859], [0.842, 3.232, 13.143], [4.453, 9.65, 6.788], [9.324, 0.14, 13.44], [8.537, 1.467, 6.339], [9.21, 6.706, 11.0], [2.902, 6.153, 12.013], [7.376, 3.233, 5.026], [0.946, 4.693, 7.028], [2.452, 3.13, 12.769], [5.914, 0.098, 10.627], [6.876, 3.673, 8.949], [5.668, 2.308, 6.551], [6.044, 9.27, 11.589], [1.433, 1.954, 10.244], [7.638, 4.477, 6.067], [7.606, 4.665, 10.014], [6.949, 2.132, 9.479], [7.037, 1.801, 5.811], [3.736, 7.984, 8.846], [9.083, 0.231, 15.056], [10.424, 10.28, 9.529], [4.227, 7.091, 6.44], [0.634, 2.072, 6.619], [2.06, 8.692, 6.921], [10.18, 8.358, 12.669], [3.966, 6.281, 10.755], [3.222, 7.021, 13.353], [7.544, 9.137, 12.272], [0.023, 2.021, 11.05], [10.139, 5.858, 13.459], [10.15, 5.696, 7.051], [10.372, 6.788, 12.192], [1.544, 3.213, 7.357], [5.978, 0.838, 9.198], [6.539, 0.26, 5.434], [0.088, 8.867, 8.753], [5.784, 6.479, 8.416], [7.687, 3.846, 7.565], [4.573, 2.698, 7.677], [3.678, 7.094, 14.965], [4.849, 7.126, 9.661], [0.469, 8.68, 7.171], [9.09, 5.178, 5.926], [5.842, 8.017, 10.576], [5.279, 3.87, 8.591], [5.087, 9.453, 12.85], [10.352, 9.984, 6.396], [2.584, 2.285, 11.356], [9.129, 9.522, 12.273], [9.738, 0.863, 8.526], [10.078, 3.257, 12.021], [5.798, 6.813, 6.809], [9.101, 5.382, 10.069], [4.536, 1.378, 8.633], [9.944, 0.983, 6.925], [3.575, 8.362, 7.258], [8.689, 3.174, 12.751], [6.461, 5.6, 5.98], [10.439, 0.167, 15.948], [6.073, 9.755, 6.65], [3.016, 4.602, 12.459], [9.519, 5.755, 8.545], [6.605, 8.215, 6.499], [3.15, 3.108, 7.016], [6.627, 10.364, 8.066], [1.504, 2.949, 8.945], [10.481, 7.232, 6.654], [4.623, 1.311, 22.157], [8.023, 9.641, 15.606], [1.121, 8.033, 23.546], [1.118, 9.286, 21.963], [6.285, 0.53, 20.383], [6.37, 5.448, 22.446], [2.876, 1.233, 20.362], [1.123, 6.561, 22.159], [6.369, 4.073, 23.916], [8.117, 9.288, 21.964], [9.87, 5.45, 22.446], [4.622, 2.781, 23.548], [2.84, 0.678, 16.348], [3.002, 5.073, 17.691], [4.068, 2.113, 15.862], [9.78, 8.019, 19.277], [8.12, 6.564, 22.156], [2.705, 3.432, 16.583], [1.893, 7.776, 18.114], [1.124, 4.035, 21.966], [6.331, 5.892, 20.357], [6.714, 8.206, 19.371], [2.979, 9.389, 17.393], [1.054, 6.912, 19.7], [0.956, 1.445, 19.754], [2.872, 1.633, 23.974], [2.87, 4.074, 23.925], [4.671, 6.215, 18.211], [8.064, 1.816, 19.881], [9.866, 1.635, 23.973], [2.872, 6.885, 23.974], [9.752, 0.342, 20.175], [5.729, 1.017, 15.285], [4.711, 7.196, 19.929], [4.098, 9.025, 19.232], [6.37, 9.325, 23.922], [8.121, 1.316, 22.148], [4.621, 6.563, 22.155], [6.478, 3.062, 20.079], [9.868, 0.198, 22.447], [4.648, 2.185, 19.972], [6.369, 6.882, 23.973], [9.87, 6.884, 23.972], [4.626, 9.288, 21.961], [4.618, 4.036, 21.965], [2.87, 0.199, 22.446], [4.039, 3.781, 18.971], [5.131, 1.332, 18.159], [1.12, 1.311, 22.163], [5.896, 9.903, 18.682], [4.622, 8.032, 23.546], [8.067, 2.981, 18.076], [2.871, 9.326, 23.915], [8.12, 2.782, 23.542], [7.021, 1.783, 16.681], [5.074, 9.41, 16.941], [8.12, 4.04, 21.96], [6.375, 1.632, 23.971], [8.12, 8.033, 23.547], [9.869, 4.076, 23.918], [6.373, 0.196, 22.446], [0.596, 2.45, 18.082], [8.225, 5.645, 18.368], [9.823, 4.18, 18.441], [8.194, 6.887, 19.905], [2.911, 6.337, 20.352], [1.12, 2.784, 23.55], [10.116, 4.222, 16.434], [2.871, 5.446, 22.451], [9.865, 9.326, 23.919], [9.904, 5.695, 20.334], [7.776, 0.419, 18.182], [6.507, 2.221, 12.63], [8.556, 1.764, 15.391], [9.772, 2.867, 20.088], [2.989, 5.929, 15.853], [8.133, 4.834, 14.513], [1.157, 5.254, 18.523], [9.828, 9.778, 18.039], [3.204, 2.42, 14.013], [6.262, 4.544, 18.423], [5.749, 3.344, 16.539], [5.272, 7.179, 15.006], [1.342, 10.371, 18.515], [0.196, 6.687, 15.735], [5.942, 9.22, 14.928], [2.439, 9.824, 13.271], [0.76, 2.43, 15.972]]}, "structure_after_r2SCAN": {"cell_angstrom": [10.5, 10.5, 29.0], "elements": "O O O O O O O O O O Si O O Si O Si O Si Si Si O O Si O Si Si O O O O O O O O O Si Si Si Si O O O O Si Si Si Si O O O O O O Si O Si Si Si O Si Si O O O Si O O O O O O O O O Hf O O Hf O O O O Hf Hf O Hf Hf O O O O O O O Hf Hf Hf O O O Hf O O O O Hf O O O O O Hf Hf O O O O Hf O O O Hf Hf O O Hf Hf O O O Hf O Hf O O Hf Hf O Hf O Hf O O O Tl O O O Tl O Ho O Ho O O O Tl Ho Tl Ho", "tags": "1111110101100110011011001100011111101000000011001010110101000101010000002122121222221111211211111221122111122212122222112121221122222111112122111111111111111111", "positions_angstrom": [[1.365, 6.743, 11.329], [2.89, 8.695, 15.209], [9.341, 10.027, 10.698], [1.395, 0.353, 9.851], [10.162, 4.426, 10.813], [0.826, 3.19, 13.105], [4.453, 9.65, 6.788], [9.319, 0.24, 13.238], [8.537, 1.467, 6.339], [9.156, 6.71, 10.959], [2.829, 6.228, 11.845], [7.376, 3.233, 5.026], [0.946, 4.693, 7.028], [2.433, 3.193, 12.66], [5.928, 0.111, 10.615], [6.876, 3.673, 8.949], [5.668, 2.308, 6.551], [6.0, 9.282, 11.553], [1.392, 1.948, 10.221], [7.638, 4.477, 6.067], [7.594, 4.666, 10.012], [6.957, 2.13, 9.456], [7.037, 1.801, 5.811], [3.736, 7.984, 8.846], [9.132, 0.367, 14.845], [10.393, 10.27, 9.52], [4.227, 7.091, 6.44], [0.634, 2.072, 6.619], [2.06, 8.692, 6.921], [10.128, 8.392, 12.587], [3.962, 6.224, 10.655], [3.177, 7.182, 13.1], [7.474, 9.142, 12.309], [-0.019, 2.019, 11.016], [10.283, 5.878, 13.311], [10.15, 5.696, 7.051], [10.384, 6.846, 12.064], [1.544, 3.213, 7.357], [5.978, 0.838, 9.198], [6.539, 0.26, 5.434], [0.088, 8.867, 8.753], [5.784, 6.479, 8.416], [7.687, 3.846, 7.565], [4.573, 2.698, 7.677], [3.62, 7.298, 14.7], [4.852, 7.12, 9.636], [0.469, 8.68, 7.171], [9.09, 5.178, 5.926], [5.826, 8.015, 10.564], [5.279, 3.87, 8.591], [4.989, 9.516, 12.753], [10.352, 9.984, 6.396], [2.566, 2.331, 11.273], [9.062, 9.538, 12.193], [9.738, 0.863, 8.526], [10.048, 3.264, 11.981], [5.798, 6.813, 6.809], [9.089, 5.373, 10.054], [4.536, 1.378, 8.633], [9.944, 0.983, 6.925], [3.575, 8.362, 7.258], [8.647, 3.241, 12.678], [6.461, 5.6, 5.98], [10.504, 0.307, 15.692], [6.073, 9.755, 6.65], [2.855, 4.703, 12.357], [9.519, 5.755, 8.545], [6.605, 8.215, 6.499], [3.15, 3.108, 7.016], [6.627, 10.364, 8.066], [1.504, 2.949, 8.945], [10.481, 7.232, 6.654], [4.543, 1.492, 21.738], [8.083, 9.782, 15.434], [1.041, 8.213, 23.127], [1.038, 9.467, 21.544], [6.184, 0.744, 19.977], [6.289, 5.628, 22.027], [2.816, 1.441, 19.964], [1.043, 6.741, 21.74], [6.289, 4.254, 23.497], [8.037, 9.469, 21.544], [9.79, 5.63, 22.027], [4.542, 2.961, 23.129], [2.729, 0.885, 16.083], [2.935, 5.244, 17.351], [4.086, 2.241, 15.703], [9.696, 8.205, 18.914], [8.04, 6.744, 21.737], [2.691, 3.616, 16.226], [1.794, 8.009, 17.788], [1.044, 4.215, 21.547], [6.256, 6.076, 19.945], [6.639, 8.387, 18.955], [2.879, 9.597, 17.078], [0.97, 7.097, 19.333], [0.891, 1.648, 19.39], [2.792, 1.814, 23.555], [2.79, 4.254, 23.506], [4.618, 6.398, 17.812], [8.007, 2.039, 19.519], [9.786, 1.815, 23.554], [2.792, 7.065, 23.555], [9.662, 0.546, 19.788], [5.766, 1.182, 14.96], [4.644, 7.371, 19.515], [4.036, 9.225, 18.86], [6.29, 9.505, 23.502], [8.041, 1.497, 21.729], [4.54, 6.743, 21.736], [6.409, 3.27, 19.68], [9.788, 0.379, 22.028], [4.595, 2.39, 19.603], [6.289, 7.062, 23.554], [9.79, 7.065, 23.553], [4.546, 9.468, 21.542], [4.538, 4.216, 21.546], [2.79, 0.379, 22.027], [4.004, 3.966, 18.58], [5.048, 1.543, 17.743], [1.039, 1.492, 21.744], [5.835, 10.092, 18.311], [4.542, 8.213, 23.127], [8.019, 3.197, 17.724], [2.791, 9.506, 23.496], [8.04, 2.963, 23.123], [7.04, 1.979, 16.339], [4.998, 9.632, 16.578], [8.04, 4.221, 21.541], [6.295, 1.812, 23.552], [8.04, 8.213, 23.128], [9.789, 4.256, 23.498], [6.293, 0.376, 22.026], [0.589, 2.68, 17.741], [8.15, 5.842, 17.949], [9.77, 4.372, 18.047], [8.114, 7.059, 19.491], [2.845, 6.488, 19.928], [1.04, 2.964, 23.131], [10.085, 4.369, 16.062], [2.791, 5.626, 22.032], [9.785, 9.506, 23.5], [9.818, 5.874, 19.928], [7.713, 0.626, 17.845], [6.329, 2.563, 12.486], [8.637, 1.904, 15.157], [9.713, 3.07, 19.717], [2.881, 6.141, 15.556], [8.218, 5.018, 14.396], [1.074, 5.479, 18.121], [9.743, 9.969, 17.732], [3.301, 2.507, 13.81], [6.206, 4.73, 18.031], [5.762, 3.538, 16.18], [5.208, 7.377, 14.789], [1.246, 10.561, 18.205], [0.215, 6.953, 15.487], [6.003, 9.359, 14.701], [2.415, 10.01, 13.055], [0.781, 2.57, 15.641]]}, "notes_on_the_results": {"known_limit": "Where our DFT code holds a lanthanide's 4f shell in the core, it uses pslibrary's PAW files with an added f projector. That projector was set by agreement with VASP, so a repeat in VASP isn't wholly independent. "}, "run_times": ["melt and quench of 2 cells with the learned potential PET-MAD, 64 runs (160 atoms): 2,707 to 10,926 s each on 4 vCPUs (AMD EPYC, Intel Xeon).", "r²SCAN relaxation in our DFT code, 126 runs (160 atoms): 123 to 1,698 s each on 16 vCPUs (AMD EPYC, Intel Xeon).", "HSE06 single point in our DFT code, 4 runs (160 atoms): 469 to 783 s each on 16 vCPUs (AMD EPYC, Intel Xeon)."]}